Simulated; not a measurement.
{"material": "amorphous Hf₆₉Zr₂₀Al₁₁ oxide", "family": "amorphous high-κ oxides", "design": {"base": "Hf", "second": "Al", "second_percent": 11, "third": "Zr", "third_percent": 20, "fourth": null, "fourth_percent": 0, "nitrogen": 0}, "nominal_atomic_percent": {"Al": 3.74, "Hf": 23.43, "O": 66.04, "Zr": 6.79}, "method": "One cell of this glass, which learned potentials quenched from the melt and DFT then relaxed. One cell's values scatter about the glass's. Springs kept the hot anions from pairing. So fast a quench leaves more disorder than a real glass has, and the composition may really crystallise or unmix. VASP then calculated the cells in r²SCAN+rVV10 at one k-point, without spin. A cell counts as relaxed if no force is over 0.15 eV/Å. A learned potential proposes how the ions follow a strain or a field, and directions in which it slides are pinned. That can leave one cell's modulus a fifth too high. The moduli are Voigt's averages, an upper bound. Neighbours are counted within 1.32 times the cation's usual distance to its three nearest anions, and their means are over the cations. The mean bond length averages each kind of bond's median. The formation energy is from the elements' crystals and molecules, whose runs had their own cutoff and k-meshes, with no correction. The electrons' responses are plain r²SCAN's. The spectrum is of independent electrons on a finer mesh, with the empty bands raised by HSE06's shift. Tauc's line is fitted where α is 30,000 to 200,000 per cm, and no gap is given where it ends well below the cells' lowest transitions. The index is at 633 nm, from ε∞ in a finite field, with that spectrum's dispersion.", "check_against_measurements": {"summary": "Against measurements on dense films and bulk glasses of oxides and oxynitrides, this method's mean error, and its root-mean-square error in a change, were: density 1% low and 5% (45 cases); Young's modulus 18% low and 21% (29 cases); index 1% high and 3% (34 cases); dielectric constant κ 3% low and 37% (76 cases); Tauc gap 13% low and 23% (31 cases, and 1 with no value). Over amorphous materials of all sorts, they were 1% high and 2% for 50 bond lengths, and 1% high and 13% for 53 coordination numbers. No formation energy or thermal conductivity was compared.", "properties": {"density": {"bar": "met", "least_change_taken_as_resolved": "12%"}, "Young's modulus": {"bar": "missed, with an error in a change of 21% (23% among films), against a bar of 11% and 64% for predicting no change", "least_change_taken_as_resolved": "26%"}, "refractive index": {"bar": "missed, with an error in a change of 4.1% among films, against a bar of 3.5% and 19% for predicting no change", "least_change_taken_as_resolved": "7%"}, "dielectric constant κ": {"bar": "missed, with an error in a change of 37% (45% among films), against a bar of 15% and 90% for predicting no change", "least_change_taken_as_resolved": "57%"}, "Tauc gap": {"bar": "missed, with an error in a change of 23%, against a bar of 9% and 39% for predicting no change", "least_change_taken_as_resolved": "26%"}, "mean bond length": {"bar": "missed, with an error in a change of 2.7% among films, against a bar of 2% and 22% for predicting no change", "least_change_taken_as_resolved": "4%"}, "mean coordination number": {"bar": "missed, with an error in a change of 13% (15% among films), against a bar of 10% and 69% for predicting no change", "least_change_taken_as_resolved": "17%"}}}, "atoms_in_the_cell": {"Al": 2, "Hf": 24, "O": 65, "Zr": 7}, "density_g_per_cm3": 8.446, "youngs_modulus_gpa": 181.305, "mean_coordination": 6.424, "mean_bond_length_angstrom": 2.113, "formation_energy_ev_per_atom": -3.722, "bulk_modulus_gpa": 157.186, "shear_modulus_gpa": 69.319, "failures": [], "structure_from_the_learned_potential": {"cubic_cell_side_angstrom": 10.608, "positions_angstrom": {"Al": [[7.083, 8.488, 7.71], [2.367, 6.477, 7.617]], "Hf": [[3.019, 1.508, 9.506], [4.089, 8.51, 9.22], [0.562, 3.649, 7.293], [3.6, 2.394, 6.413], [3.095, 0.022, 3.503], [1.113, 9.675, 8.409], [0.785, 1.111, 1.216], [6.301, 0.769, 7.673], [6.217, 0.861, 4.134], [9.061, 6.863, 9.341], [9.531, 0.105, 6.236], [9.045, 6.484, 2.735], [0.895, 8.392, 0.988], [0.915, 2.653, 4.128], [5.796, 8.126, 4.374], [8.695, 2.958, 2.225], [8.782, 10.195, 2.848], [8.396, 6.347, 6.05], [6.127, 4.848, 3.675], [8.497, 2.774, 9.421], [3.35, 3.425, 1.83], [0.834, 4.55, 10.487], [6.652, 8.336, 0.809], [9.026, 10.279, 10.039]], "O": [[2.796, 8.004, 0.337], [1.878, 2.697, 0.272], [3.107, 10.231, 8.66], [7.389, 6.528, 3.993], [9.615, 3.609, 3.995], [6.98, 4.769, 5.913], [10.364, 2.04, 6.039], [9.792, 9.539, 4.497], [9.539, 7.285, 7.426], [2.093, 7.954, 8.472], [7.785, 4.828, 2.232], [9.907, 0.264, 8.284], [1.931, 10.071, 1.838], [4.355, 2.174, 0.366], [4.866, 0.951, 2.607], [2.186, 1.816, 2.616], [10.423, 8.688, 9.737], [0.312, 7.548, 2.652], [7.791, 6.671, 0.441], [2.693, 5.036, 0.703], [5.467, 1.539, 5.898], [7.171, 6.622, 8.085], [4.917, 6.235, 4.745], [4.593, 1.762, 8.198], [7.774, 10.056, 7.036], [8.374, 8.223, 2.221], [7.197, 3.004, 0.494], [5.159, 4.904, 1.683], [5.442, 7.772, 2.351], [6.907, 7.856, 6.035], [7.202, 0.943, 9.509], [7.79, 2.338, 7.508], [10.459, 3.238, 9.115], [7.854, 8.645, 9.412], [1.285, 0.388, 10.007], [1.927, 6.593, 5.905], [4.122, 4.309, 6.461], [8.445, 4.795, 9.555], [7.484, 1.252, 2.431], [10.181, 1.379, 2.911], [6.953, 3.056, 3.99], [2.53, 1.301, 5.015], [2.146, 2.306, 7.87], [9.412, 1.575, 0.278], [7.584, 10.108, 0.936], [5.279, 7.089, 10.392], [2.916, 6.587, 3.101], [10.12, 9.954, 1.227], [4.278, 3.779, 3.733], [1.818, 3.736, 5.67], [1.814, 4.189, 3.186], [4.73, 9.853, 4.562], [10.218, 3.876, 1.293], [0.028, 6.413, 0.103], [5.557, 9.375, 8.034], [0.656, 9.53, 6.474], [9.818, 6.576, 4.638], [7.059, 9.659, 3.787], [5.685, 4.403, 9.096], [2.24, 9.023, 4.205], [1.499, 5.138, 8.397], [8.182, 1.086, 4.994], [5.176, 9.802, 0.121], [9.487, 4.562, 6.631], [4.14, 6.772, 7.885]], "Zr": [[8.339, 3.09, 5.601], [6.639, 5.013, 0.133], [6.045, 0.996, 0.794], [5.574, 5.395, 7.449], [2.999, 5.267, 4.61], [3.852, 6.661, 1.414], [0.723, 8.102, 4.852]]}}, "structure_relaxed_by_dft": {"cubic_cell_side_angstrom": 10.576, "positions_angstrom": {"Al": [[7.059, 8.45, 7.699], [2.36, 6.462, 7.604]], "Hf": [[2.994, 1.508, 9.474], [4.065, 8.485, 9.206], [0.557, 3.631, 7.271], [3.597, 2.386, 6.394], [3.083, 0.03, 3.489], [1.099, 9.646, 8.378], [0.777, 1.113, 1.215], [6.28, 0.751, 7.651], [6.194, 0.849, 4.122], [9.04, 6.852, 9.309], [9.502, 0.1, 6.213], [9.026, 6.461, 2.691], [0.894, 8.37, 0.979], [0.903, 2.65, 4.115], [5.772, 8.095, 4.37], [8.65, 2.952, 2.201], [8.757, 10.174, 2.851], [8.398, 6.321, 6.009], [6.112, 4.834, 3.662], [8.47, 2.762, 9.383], [3.348, 3.41, 1.831], [0.839, 4.535, 10.449], [6.65, 8.311, 0.811], [8.998, 10.254, 10.021]], "O": [[2.807, 7.992, 0.357], [1.863, 2.697, 0.275], [3.087, 10.195, 8.645], [7.386, 6.523, 3.977], [9.576, 3.608, 3.979], [6.958, 4.758, 5.861], [10.335, 2.039, 6.009], [9.744, 9.49, 4.493], [9.5, 7.321, 7.382], [2.065, 7.921, 8.477], [7.741, 4.817, 2.218], [9.862, 0.271, 8.258], [1.934, 10.049, 1.821], [4.33, 2.169, 0.362], [4.839, 0.956, 2.598], [2.177, 1.812, 2.616], [10.378, 8.663, 9.711], [0.313, 7.528, 2.639], [7.802, 6.646, 0.451], [2.693, 5.019, 0.694], [5.465, 1.548, 5.881], [7.173, 6.591, 8.111], [4.903, 6.204, 4.754], [4.572, 1.73, 8.175], [7.743, 9.997, 6.991], [8.362, 8.209, 2.197], [7.161, 2.994, 0.482], [5.137, 4.859, 1.671], [5.449, 7.715, 2.354], [6.832, 7.767, 6.053], [7.187, 0.934, 9.477], [7.785, 2.312, 7.47], [10.427, 3.211, 9.087], [7.821, 8.629, 9.395], [1.252, 0.391, 9.973], [1.923, 6.578, 5.898], [4.094, 4.305, 6.466], [8.438, 4.776, 9.527], [7.446, 1.247, 2.424], [10.142, 1.379, 2.91], [6.924, 3.035, 3.964], [2.518, 1.298, 5.009], [2.129, 2.298, 7.842], [9.374, 1.583, 0.302], [7.564, 10.088, 0.947], [5.281, 7.042, 10.363], [2.909, 6.575, 3.095], [10.094, 9.927, 1.236], [4.266, 3.755, 3.739], [1.811, 3.728, 5.651], [1.804, 4.183, 3.166], [4.716, 9.829, 4.556], [10.174, 3.89, 1.291], [0.039, 6.401, 0.114], [5.54, 9.349, 8.025], [0.666, 9.518, 6.441], [9.813, 6.529, 4.604], [7.039, 9.606, 3.786], [5.693, 4.387, 9.009], [2.239, 8.991, 4.184], [1.486, 5.123, 8.377], [8.166, 1.067, 4.95], [5.163, 9.759, 0.132], [9.448, 4.559, 6.617], [4.123, 6.775, 7.865]], "Zr": [[8.309, 3.075, 5.57], [6.609, 5.017, 0.093], [6.026, 1.004, 0.791], [5.563, 5.422, 7.373], [2.982, 5.251, 4.599], [3.852, 6.627, 1.411], [0.722, 8.069, 4.841]]}}, "run_times": ["melt and quench on the learned potential PET-MAD-S 1.6 (with VASP's single points, to correct its pressure), 6 runs (98 to 103 atoms): 6,088 to 7,564 s each on 4 vCPUs (AMD EPYC).", "r²SCAN+rVV10 relaxation in VASP, 6 runs (98 to 103 atoms): 342 to 672 s each on 16 vCPUs (AMD EPYC, Intel Xeon).", "r²SCAN response to a field in VASP, 4 runs (100 to 103 atoms): 1,540 to 9,271 s each on 16 vCPUs (AMD EPYC).", "r²SCAN+rVV10 force constants in VASP, 4 runs (100 to 103 atoms): 539 to 664 s each on 16 vCPUs (AMD EPYC).", "r²SCAN+rVV10 elastic constants in VASP, 6 runs (98 to 103 atoms): 966 to 1,220 s each on 16 vCPUs (AMD EPYC, Intel Xeon).", "HSE06 levels in VASP, 4 runs (100 to 103 atoms): 178 to 291 s each on 16 vCPUs (AMD EPYC).", "r²SCAN optical spectrum in VASP, 4 runs (100 to 103 atoms): 516 to 1,217 s each on 16 vCPUs (AMD EPYC)."]}